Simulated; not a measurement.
{"fragment": "CH2CCCCH2", "formula": "C5H4", "face": "CsCl-type RuSi(110)", "about": "Part of a network of reactions for the thermal atomic layer deposition of RuSi on itself. The slab was cut from the crystal at rev-vdW-DF2's lattice (a = 2.931 Å), and is 6.3 Å thick, with its lowest 50% of atoms held and Ru and Si outermost. In rev-vdW-DF2 it had the lowest surface energy of 8 endings of 5 low-index faces that aren't polar, each in its smallest cell, at chemical potentials midway between those of the film's equilibria with its two neighbouring solids. In rev-vdW-DF2's tests of this slab with Cl, CO and an adatom, a finer k-mesh than the energies' moved an energy of adsorption by up to 0.03 eV (1.5%), a wider cell (where the site was the same) by 0.02 eV (1.1%), and more held layers by 0.04 eV (2.2%), where the percentages are of those energies' mean size. The film is taken to be this form of the crystal, though it may grow in another, or be amorphous.", "method": "Plane-wave PAW DFT. rev-vdW-DF2 made the structures and vibrations, from starts that learned potentials proposed, and r²SCAN+rVV10, optB88-vdW and RPBE are single points on those structures. optB88-vdW is close kin to rev-vdW-DF2, so their agreement shows little, and RPBE has no dispersion, so it binds large fragments too weakly. A star marks what is adsorbed. Each fragment is alone in its cell on a clean face, where a film that grows is crowded and rough. Energies are electronic, with no zero-point energy unless they say so. The slab is Ru32Si32, with its lowest 32 atoms held, in a cell of 0.97 nm² by 22.5 Å, with a dipole correction. Its k-mesh is 2×2 shifted for structures and 3×3 for energies, which are extrapolated from a Gaussian smearing of 0.2 eV. Each energy had a search for lower electronic states. rev-vdW-DF2's also tested for a magnet, and the other methods have spin only where it found one. Free molecules and solids were relaxed in rev-vdW-DF2 too, in cells and meshes of their own, and each method has one cutoff for them and the slab. Atoms count as bonded within 1.22 times the sum of their covalent radii plus 0.1 Å, and hollows of different stacking aren't told apart. Wavenumbers are with the slab held still, so by the reduced mass the stretch of a bond to one of its atoms is too low, by up to about half where that atom is much the lighter.", "search": "The learned potential PET-MAD relaxed 112 starts, which were made by docking it at random sites. It then tried 96 changes to the lowest. Another learned potential relaxed 144 more starts. DFT relaxed 5 of the proposed structures.", "known_errors": ["Against 9 binding energies of H, O and small molecules on Ru, Rh and Ir, derived from measurements, the mean absolute error was 0.33 eV (29% of the mean size) in rev-vdW-DF2, 0.49 (43%) in r²SCAN+rVV10, 0.33 (29%) in optB88-vdW and 0.29 (25%) in RPBE. In rev-vdW-DF2, all of them were too strong. RPBE's error is mostly that of NH₃ and two alkanes, which it binds too weakly or not at all. In rev-vdW-DF2, 7 differences between them of over 0.2 eV (0.61 on average) were 25% off, and 100% had the right sign. So rev-vdW-DF2 missed our pass mark (0.2 eV and 25%, with differences under 50% off and 85% right in sign). Trends between faces are barely tested. No measured case had a halogen, a precursor or a large ligand, or was on Mo or a compound.", "A random 75 early fragments were searched again, about three times as hard and from another seed. In rev-vdW-DF2 that found a state over 0.1 eV lower (3% of a mean formation energy) in 6 of them, by at most 0.8 eV. The larger ones among them had had about 50 to 65 starts on PET-MAD, where later ones have 112."], "first_starts_that_became_something_else_on_PET-MAD": {"cyclo[C(CH2)CCCH2]*": 2}, "adsorption_energy_eV": {"reaction": "CH2CCCCH2(g) → CH2CCCCH2*", "rev-vdW-DF2": -2.5, "r²SCAN+rVV10": -2.78, "optB88-vdW": -2.29, "RPBE": -0.91, "range": "1.87 eV, 88% of their mean size (0.49 eV without RPBE)", "signs": "agree"}, "formation_energy_eV": {"reaction": "5 CH4(g) → CH2CCCCH2* + 8 H2(g)", "rev-vdW-DF2": 6.65, "r²SCAN+rVV10": 7.35, "optB88-vdW": 6.73, "RPBE": 8.5, "range": "1.85 eV, 25% of their mean size (0.70 eV without RPBE)", "signs": "agree"}, "desorption": {"about": "Whole, by detailed balance with an ideal gas, assuming that every collision sticks with no barrier, on 15 sites a nm². It may react sooner. The adsorbate's atoms vibrate harmonically on a rigid slab, with imaginary modes and those under 50 cm⁻¹ raised to that, which understates the entropy of what is loosely bound.", "°C": [200, 300, 400], "rev-vdW-DF2_zero_point_change_on_adsorbing_eV": 0.08, "free_energy_of_adsorption_at_10_Pa_eV": {"rev-vdW-DF2": [-1.0, -0.69, -0.38], "r²SCAN+rVV10": [-1.28, -0.97, -0.67], "optB88-vdW": [-0.79, -0.48, -0.18], "RPBE": [0.59, 0.9, 1.2]}, "log10_rate_constant_per_s": {"rev-vdW-DF2": [-6.6, -2.1, 1.0], "r²SCAN+rVV10": [-9.6, -4.6, -1.1], "optB88-vdW": [-4.4, -0.3, 2.6], "RPBE": [10.3, 11.8, 12.9], "range": [19.9, 16.4, 14.0], "range_without_RPBE": [5.2, 4.3, 3.7]}}, "in_rev-vdW-DF2": {"bonded": "C to 1 Ru (×3); C to 1 Ru and 1 Si; C to 2 Ru and 1 Si", "bonds_to_the_slab_Å": {"C1–Ru(s)": [2.24], "C4–Si(s)": [1.94], "C4–Ru(s)": [2.48], "C5–Ru(s)": [1.98], "C6–Si(s)": [1.94], "C6–Ru(s)": [2.48, 2.54], "C7–Ru(s)": [2.24]}, "own_bonds_Å": {"C1–H2": 1.09, "C1–H3": 1.09, "C1–C4": 1.43, "C4–C5": 1.39, "C5–C6": 1.39, "C6–C7": 1.43, "C7–H8": 1.09, "C7–H9": 1.09}, "bader_charge_e": -1.56, "bader_charges_e": {"C1": -0.11, "H2": 0.04, "H3": 0.04, "C4": -0.61, "C5": -0.28, "C6": -0.61, "C7": -0.11, "H8": 0.04, "H9": 0.04}, "work_function_eV": {"clean": 5.14, "with_it": 4.61}, "d_band_centre_of_the_bonded_atoms_when_clean_eV": -1.33, "largest_move_of_a_slab_atom_Å": 0.31, "wavenumbers_cm-1": "113 200 213 301 316 359 407 421 452 486 537 713 715 732 884 891 1024 1046 1078 1283 1411 1422 1498 3008 3008 3091 3092", "poses_and_their_eV_above_it_on_the_structures_mesh": [["C to 1 Ru (×3); C to 1 Ru and 1 Si; C to 2 Ru and 1 Si", 0.0], ["C to 1 Ru (×2); C to 2 Ru; C to 1 Ru and 1 Si (×2)", 0.05], ["C to 1 Ru (×4); C to 1 Ru and 1 Si", 0.12], ["C to 1 Ru (×2); C to 1 Ru and 1 Si (×2)", 0.15], ["C to 1 Ru (×2); C to 2 Ru and 1 Si", 0.27]], "structure_Å": "C1 0.00 0.00 2.10; H2 1.02 0.23 2.41; H3 -0.78 0.39 2.77; C4 -0.22 -1.29 1.52; C5 -1.32 -2.14 1.59; C6 -1.76 -3.46 1.52; C7 -2.90 -4.10 2.10; H8 -3.53 -3.49 2.76; H9 -2.78 -5.13 2.42; Ru(s) -0.22 0.63 -0.04; Si(s) 0.88 -1.87 0.04; Ru(s) -2.14 -1.57 -0.13; Si(s) -0.85 -4.31 0.04; Ru(s) -3.58 -4.12 -0.04"}, "run_times": ["a search for a fragment's poses with the learned potential PET-MAD (73 atoms): 581 s on 16 vCPUs (Intel Xeon).", "relaxations with a learned potential, and not DFT (73 atoms): 16 s on one shared H100.", "rev-vdW-DF2 relaxation of a slab, 6 runs (64 to 73 atoms): 22 to 88 s each on 16 vCPUs (AMD EPYC).", "rev-vdW-DF2 single point on a slab, with a search for lower electronic states, 4 runs (64 to 73 atoms): 13 to 261 s each on 16 vCPUs (AMD EPYC, Intel Xeon).", "r²SCAN+rVV10 single point on a slab, with a search for lower electronic states, 2 runs (64 to 73 atoms): 57 to 150 s each on 16 vCPUs (AMD EPYC, Intel Xeon).", "optB88-vdW single point on a slab, with a search for lower electronic states, 2 runs (64 to 73 atoms): 25 to 84 s each on 16 vCPUs (AMD EPYC, Intel Xeon).", "RPBE single point on a slab, with a search for lower electronic states, 2 runs (64 to 73 atoms): 15 to 57 s each on 16 vCPUs (AMD EPYC, Intel Xeon).", "rev-vdW-DF2 force constants of an adsorbate by finite differences in the DFT code, 2 runs (73 atoms): 417 to 468 s each on 16 vCPUs (Intel Xeon)."]}